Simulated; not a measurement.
{"formula": "Pb3O4", "space_group": "P4_2/mbc", "property": "the gap in a hybrid whose share of exact exchange follows the crystal's screening", "method": {"name": "a dielectric-dependent hybrid, starting from the crystal as relaxed in r²SCAN", "program": "dft", "run_in": "DD-r²SCANH with spin–orbit coupling", "in_general": "DD-r²SCANH is r²SCAN with a share 1/ε∞ of exact exchange at every range. Elements beyond Ni bring spin–orbit coupling, except beside some lanthanides. Zero-point motion, narrowing wide gaps by up to 1 eV, is omitted. Allowing for both, over 39 solids (Riemelmoser et al., 2026, Nat. Commun. 17, 8323) its mean error was 0.1 eV for gaps under 4.5 eV and 0.4 above. HSE06 rivals it only below 2 eV. The DFT code gives the permittivity and the levels, and our own scripts find the band edges among them.", "caveats": ["This hybrid has no fitted number, but its authors chose r²SCAN as its base by agreement with measured band gaps, and this crystal may have been among those compared."]}, "notes": ["The DFT code calculated the crystal as relaxed in r²SCAN, with no atom moved, in the dielectric-dependent hybrid DD-r²SCANH, which here is r²SCAN with 19.0% exact exchange at every range."], "structure": {"cell": {"a": 8.902, "c": 6.631}, "sites": [["Pb", "4d", 0, 0.5, 0.25], ["Pb", "8h", 0.1453, 0.1641, 0], ["O", "8g", 0.3289, 0.8289, 0.25], ["O", "8h", 0.0945, 0.6342, 0]], "relaxed_in": "r²SCAN", "starting_structure": "a measured one from the Crystallography Open Database"}, "values": {"band_gap_by_DD-r²SCANH_in_eV": 2.59, "excess_of_the_least_direct_gap_over_the_band_gap_by_DD-r²SCANH_in_eV": 0.05, "electronic_permittivity_by_r²SCAN": 5.26}, "notes_on_the_results": {"notes": ["That share is the inverse of the electronic permittivity, which by perturbation theory in r²SCAN is 5.26, the mean of the principal values 5.21, 5.21 and 5.35.", "Band gap in DD-r²SCANH, with spin–orbit coupling: 2.59 eV, indirect, from M to Γ. The least direct gap is 2.63 eV, at Γ. Without the coupling the band gap is 2.64 eV. The change that the coupling makes was found on a coarser k-mesh."]}, "run_times": {"this_calculation": ["r²SCAN DFPT permittivity and Born charges with their ground state (28 atoms, 36 k-points, further k-points of its own for the field's response): 29 s on 16 vCPUs (AMD EPYC).", "r²SCAN-based global hybrid single point (28 atoms, 16 k-points): 59 s on 16 vCPUs (AMD EPYC).", "r²SCAN+SOC single point with band energies (28 atoms, 3×3×3 k-mesh, with a search for the band edges over many further k-points): 19 s on 16 vCPUs (AMD EPYC).", "r²SCAN-based global hybrid single point with band energies (28 atoms, 8 k-points, bands at 2 k-points): 60 s on 16 vCPUs (AMD EPYC).", "r²SCAN-based global hybrid+SOC single point (28 atoms, 8 k-points): 4.0 min on 32 vCPUs (AMD EPYC).", "Together these used 2.9 vCPU-hours."]}}